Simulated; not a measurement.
{"formula": "SrRhCuIn", "space_group": "R3m", "property": "plasma frequency and Fermi velocity", "method": {"name": "r²SCAN", "program": "The DFT code and BoltzTraP2 26.3.1", "known_error": "In our tests on 28 metals, its plasma frequencies missed the measured ones by 13% in the median and were mostly too high, most of all in the magnets Fe and FeSn, at 1.7 and 2.6 times the measured."}, "notes": ["BoltzTraP2 interpolated the bands from 1744 irreducible k-points. The sums over the Fermi surface are at 300 K, without spin–orbit coupling. The plasma frequency is Drude's, unscreened. All electrons are taken to have one mean free path λ, which isn't calculated. Correlations that make electrons heavier are left out."], "values": {"plasma_frequency_eV": 5.02, "rms_fermi_velocity_1e5_m_per_s": 6.43, "resistivity_times_mean_free_path_1e-16_ohm_m2": 13.3, "lowest_plasma_frequency_eV": 2.89, "highest_plasma_frequency_eV": 5.8, "resistivity_times_mean_free_path_along_best_axis_1e-16_ohm_m2": 10.2, "resistivity_times_mean_free_path_along_worst_axis_1e-16_ohm_m2": 33.0}, "structure": {"cell": {"a": 4.537, "c": 15.806}, "sites": [["Sr", "3a", 0, 0, 0], ["Rh", "3a", 0, 0, 0.1892], ["Cu", "3a", 0, 0, 0.8124], ["In", "3a", 0, 0, 0.5068]], "relaxed_in": "r²SCAN", "starting_structure": "a calculated one from the Alexandria database"}, "ground_state": {"method": "r²SCAN", "program": "dft", "energy_above_hull_meV_per_atom": 67, "magnetic_order": "none"}, "notes_on_the_results": {"notes": ["The plasma frequency is 5.80 eV in the ab plane and 2.89 along c, with a root mean square of 5.02. On their own k-mesh, these sums have 0.55 states per eV and atom at the Fermi level.", "The resistivity times λ is 10.2 × 10⁻¹⁶ Ω m² in the ab plane and 33.0 along c, with a harmonic mean of 13.3."]}, "run_times": {"this_property": ["r²SCAN single point with band energies, 6 runs (4 atoms, 675 k-points): from 14 s (bands at 80 k-points) to 32 s (bands at 320 k-points) on 4 vCPUs (AMD EPYC), summing to 2.7 min.", "r²SCAN single point with band energies (4 atoms, 675 k-points, bands at 1,744 k-points): 17 s on 16 vCPUs (AMD EPYC).", "BoltzTraP2, band interpolation and Boltzmann transport, 4 runs (4 atoms, 3 bands): from 8 s (80 irreducible k-points) to 19 s (1,744 irreducible k-points) on 4 vCPUs (Intel Xeon), summing to 45 s.", "Together these used 18 vCPU-minutes."]}}